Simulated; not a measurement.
{"formula": "Cs2TlNiOF5", "space_group": "I4mm", "property": "band gap", "method": {"name": "HSE06, without phonons or spin–orbit coupling, but for the values that name the coupling", "program": "dft", "known_error": "In our tests on 44 magnetic insulators of 3d metals, HSE06 missed the measured gap, mostly an edge of absorption, by 0.7 eV on average, and was usually too wide."}, "notes": ["Whether the gap is direct is judged in the zone of the magnetic cell, which is twice as large as the crystal's primitive cell and folds its bands.", "Excitations within a partly filled d shell can absorb light far below this gap.", "That is with the moments along c, and is only an estimate, since a magnet's band edges may be other states in the two methods.", "The remaining notes are on the crystal's structure and ground state.", "r²SCAN+U can choose the wrong magnetic order, or give one to a crystal that really has none."], "structure": {"cell": {"a": 6.222, "c": 8.889}, "sites": [["Cs", "4b", 0, 0.5, 0], ["Tl", "2a", 0, 0, 0.2283], ["Ni", "2a", 0, 0, 0.7828], ["O", "2a", 0, 0, 0.0066], ["F", "2a", 0, 0, 0.4596], ["F", "8c", 0.2263, 0.2263, 0.7533]], "relaxed_in": "r²SCAN+U (U = 2.4 eV on Ni)", "starting_structure": "a calculated one from the Alexandria database"}, "values": {"band_gap_eV": 2.94, "gap_type": "direct", "least_direct_gap_eV": 2.94, "band_gap_with_spin_orbit_eV": 2.93, "sizes_of_the_largest_moments_within_atomic_spheres_μB": {"Ni": 1.73}}, "ground_state": {"method": "r²SCAN+U", "program": "dft", "energy_above_hull_meV_per_atom": 108, "band_gap_eV": 1.79, "band_gap_with_spin_orbit_eV": 1.78, "magnetic_order": "antiferromagnetic"}, "notes_on_the_results": {"notes": ["The gap with spin–orbit coupling is HSE06's, less the 0.01 eV that the coupling takes from the gap in r²SCAN+U on this structure."]}, "run_times": {"this_property": ["HSE06 single point (20 atoms, 32 k-points, spin-polarised): 45 s on 16 vCPUs (Intel Xeon)."]}}